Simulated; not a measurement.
{"formula": "V2MoGe", "space_group": "P4_2/mmc", "property": "Bader charges", "method": {"name": "r²SCAN, with Bader's analysis of the density", "program": "our DFT code", "known_error": "In our tests on over 100 crystals, our DFT code's and VASP's mean charges of an element differed by 0.01 e in the median, and by about 0.3 e at most, in perchlorates, where our DFT code's match a calculation with all the electrons."}, "notes": ["A Bader charge is not an oxidation state: in a salt it's usually smaller, and in an alloy it also counts how the atoms share the space.", "Our own script averages the atoms' charges, and gives any maximum of the density on a bond between two like atoms of a non-metal or metalloid to those atoms.", "Electrons between the atoms, as in an electride, count as an atom's unless the density has a maximum there."], "structure": {"cell": {"a": 4.765, "c": 4.893}, "sites": [["V", "4j", 0.2497, 0, 0], ["Mo", "2f", 0.5, 0.5, 0.25], ["Ge", "2c", 0, 0.5, 0]], "relaxed_in": "r²SCAN", "starting_structure": "a calculated one from the Open Quantum Materials Database"}, "values": {"mean_charges_e": {"V": 0.59, "Mo": -0.12, "Ge": -1.07}, "mean_basin_volumes_Å3": {"V": 11.4, "Mo": 15.8, "Ge": 17.0}}, "ground_state": {"method": "r²SCAN", "program": "our DFT code", "energy_above_hull_meV_per_atom": 20, "magnetic_order": "none"}, "run_times": {"this_property": ["Our DFT code, r²SCAN single point with Bader charges (8 atoms, 768 k-points): 22 s on 4 vCPUs (AMD EPYC)."]}}